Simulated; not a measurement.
{"formula": "NaCoMnCl6", "space_group": "C2/c", "property": "effective masses", "method": {"name": "r²SCAN+U without spin–orbit coupling or phonons, as the bare bands' conductivity masses, averaged over each edge's carriers at 300 K", "program": "The DFT code and BoltzTraP2 26.3.1"}, "notes": ["A carrier's mass is the harmonic mean over directions.", "The distance to the next band is the least at one k-point, among the states within 0.1 eV of the edge.", "A density-of-states mass is that of one band with both spins which would hold as many carriers.", "The moments are held in their order, which a real crystal may have lost at 300 K. Another order, even of nearly the same energy, can halve or double a heavy mass.", "Values are capped at 50 mₑ. A heavier mass is only rough, and the interpolation's noise can make it far too light.", "These masses can depend strongly on the U, and with the same U two codes differed by a quarter in one of our tests. Real carriers in such a crystal may hop as small polarons, which are left out.", "Coordinates of k are in the reciprocal axes of the conventional cell.", "The remaining notes are on the crystal's structure and ground state.", "In our tests on five chlorides and bromides, the gap in r²SCAN with a U was up to 1.5 eV too narrow.", "r²SCAN+U can choose the wrong magnetic order, or give one to a crystal that really has none."], "caution": "Some of these results are doubtful; see the notes after them.", "values": {"electron_mass_mₑ": 8.5, "electron_masses_by_direction_mₑ": {"along b": 3.2, "at 11° from [101]": 28, "at 23° from [10−1]": "over 50"}, "electron_density_of_states_mass_mₑ": 8.7, "effective_density_of_conduction_states_at_300_K_per_cm3": 6.5e+20, "conduction_bottom_at": "near k = (0, 0.58, 0)", "distance_to_the_next_conduction_band_of_its_spin_eV": 0.01, "distance_to_the_conduction_bottom_of_the_other_spin_eV": 2.29, "hole_mass_mₑ": 11, "hole_masses_by_direction_mₑ": {"along a": 5.5, "along b": 16, "normal to the ab plane": "over 50"}, "hole_density_of_states_mass_mₑ": 5.3, "effective_density_of_valence_states_at_300_K_per_cm3": 3.1e+20, "valence_top_at": "Γ", "distance_to_the_next_valence_band_of_its_spin_eV": 0.0, "distance_to_the_valence_top_of_the_other_spin_eV": 0.27}, "structure": {"cell": {"a": 6.445, "b": 10.575, "c": 12.248, "beta": 91.97}, "sites": [["Na", "4a", 0, 0, 0], ["Co", "4e", 0, 0.3188, 0.25], ["Mn", "4e", 0, 0.6614, 0.25], ["Cl", "8f", 0.1352, 0.4998, 0.8607], ["Cl", "8f", 0.1731, 0.1869, 0.8564], ["Cl", "8f", 0.1758, 0.1732, 0.3672]], "relaxed_in": "r²SCAN+U (U = 2.3 eV on Co and 1.7 eV on Mn)", "starting_structure": "a calculated one from the Alexandria database"}, "ground_state": {"method": "r²SCAN+U", "program": "dft", "energy_above_hull_meV_per_atom": 12, "magnetic_order": "ferrimagnetic", "kind_of_order_is_decided_in_this_method": false}, "notes_on_the_results": {"notes": ["Electrons, whose edge lies at a point near k = (0, 0.58, 0): 3.24 mₑ along b, 28.3 at 11° from [101] and 110 at 23° from [10−1], with a harmonic mean of 8.50. Their density-of-states mass, that of one band with both spins which would hold as many carriers as all their valleys do, is 8.74 mₑ. At the edge's own wavevector, the next band of its spin lies 0.07 eV higher. Among the states within 0.1 eV of the edge, that vertical distance falls to about 0.01 eV. The other spin's edge lies about 2.29 eV higher.", "Holes, whose edge lies at Γ: 5.55 mₑ along a, 15.9 along b and 54 normal to the ab plane, with a harmonic mean of 11.5. Their density-of-states mass, that of one band with both spins which would hold as many carriers as all their valleys do, is 5.34 mₑ. At the edge's own wavevector, the next band of its spin lies 0.04 eV lower. Among the states within 0.1 eV of the edge, that vertical distance falls to zero. The other spin's edge lies about 0.27 eV lower.", "The gap of these bands, 0.71 eV, is well under HSE06's, 1.79, but HSE06 can overstate the gaps of such compounds, so either may be the nearer.", "The remaining notes are on the crystal's structure and ground state.", "The crystal's relaxation began in space group P-31c with 18 atoms in the primitive cell, and didn't keep that symmetry.", "The magnetic order is undecided, since the lowest states are too close to rank with confidence."], "on_the_method": {"known_error": "We have no test on magnets or on bands as narrow as its electrons' and holes', whose masses depend strongly on the functional and the U, and whose real carriers often hop as small polarons."}}, "run_times": {"this_property": ["r²SCAN+U single point with band energies, 5 runs (18 atoms, 108 k-points, spin-polarised): from 63 s (bands at 44 k-points) to 5.5 min (bands at 320 k-points) on 16 vCPUs (Intel Xeon), summing to 14 min.", "BoltzTraP2, band interpolation and Boltzmann transport (18 atoms, 10 bands, 300 irreducible k-points): 5 s on 4 vCPUs (AMD EPYC).", "Together these used 3.8 vCPU-hours."]}}